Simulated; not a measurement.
{"film": "Rh", "face": "Rh(100)", "precursor": "Rh(hfac)(CO)2", "co_reactants": ["Al(CH3)3"], "abbreviations": {"Hhfac": "hexafluoroacetylacetone (enol), C5H2O2F6", "hfac": "hexafluoroacetylacetonate, C5HO2F6"}, "about": "A calculated cycle of thermal atomic layer deposition (ALD), in growth on one face of the film itself, so it says nothing of nucleation on another material. Its values are calculated, and use a measurement only where they say so. The precursor and the process may never have been tried, and volatility wasn't calculated. * marks an adsorbed species, (g) a gas and (s) a solid. Formulas show which atoms are joined, and no multiple bonds.", "caveat": "In rev-vdW-DF2's tests of this slab with Cl, CO and an adatom, a finer k-mesh than the energies' moved an energy of adsorption by up to 0.01 eV (0.6%), a wider cell (where the site was the same) by 0.007 eV (0.4%), and more held layers by 0.02 eV (1.1%), where the percentages are of those energies' mean size.", "series": ["Thermal ALD on Rh(100) with Al(CH3)3, in which the metal's precursor changes", "Thermal ALD on Rh(100) from Rh(hfac)(CO)2, in which the co-reactant changes", "Thermal ALD from Rh(hfac)(CO)2 and Al(CH3)3, in which the film or its face changes"], "conditions": "Rh(hfac)(CO)2 at 10 Pa for 2 s, then Al(CH3)3 at 100 Pa for 10 s, each followed by 5 s in vacuum. Single Al(CH3)3 units are in equilibrium with larger molecules, which are taken to land as such units with no barrier.", "method": {"slab": "The slab was cut from the crystal at rev-vdW-DF2's lattice (a = 3.811 Å), and is 7.6 Å thick, with its lowest 60% of atoms held. In rev-vdW-DF2 its surface energy is 14% above that of the lowest face that was tried, (111).", "dft": "Plane-wave PAW DFT in our DFT code. Each adsorbed fragment and each step was calculated alone on a slab about 11 to 14 Å wide. Learned potentials proposed poses and paths, and rev-vdW-DF2 gave the structures and the adsorbates' harmonic vibrations. r²SCAN+rVV10, optB88-vdW and RPBE are single points on those. optB88-vdW is close kin to rev-vdW-DF2, so their agreement shows little. RPBE has no dispersion, and can leave a molecule unbound on those structures, which acts as a false barrier to its landing, so its kinetics means little for bulky precursors.", "network": "The steps were listed by rule: the loss of each ligand, the scissions of small fragments, chosen transfers of H and of ligands, and the ways to volatile products. A step outside that list may be faster. A metal complex or silane that any of our cycles doses is taken only in the pose in which it lands, even where a step makes it on the face. Some have a form that is lower by 0.2 to about 2 eV, so such a step can be far too slow. A larger ligand breaks down only by the one or two routes that a rough search with the learned potential PET-MAD found easiest, and takes H in one order. That choice matters: for one Ru precursor, adding other cycles' carbon fragments cut the growth 7 to 600 times, and the precursor's own deposition thousands of times. The co-reactant by itself runs on all this cycle's steps, which depend on the precursor's ligands, so its own deposit, and whether growth counts as self-limited, can differ greatly between cycles on one face.", "rates": "Harmonic transition-state theory, on the adsorbates' own modes less a saddle's lowest, with those under 50 cm⁻¹ raised to that, and ideal gases with their full entropy. There's no tunnelling, and equivalent paths count once. Diffusion and a molecule's landing in its adsorbed state are assumed to have no barrier. An atom joins or leaves a solid, with no barrier, as a bare adatom. On a flat face a lone one usually lies well above the solid, so the last ligand may leave more easily at a real step or island. A metal atom can also do so with one of the face's O, as at a kink, and in a further run with one halogen. Either can give etching, which may or may not be real. Where DFT's layers of a compound film's own elements, or of Al or Zn, gather into islands, atoms also pass straight between those and the solids, which can speed etching as well as growth, though a step's values are a lone adatom's. Other atoms first have to leave theirs.", "simulation": "Our own mean-field rate equations, with 15 sites a nm² and nothing fitted to measurements, ran from the clean face for up to 100 cycles. Residues can go on building up for thousands, so even a growth that isn't marked as still changing may later fall, or stop. By-products never return, one with a metal, Si or B but no C or H leaves no faster than its vapour pressure in that functional allows (where it isn't also a reactant, and the calculated solids and 100 Pa of O2 can make it up; RPBE's is often many powers of ten above the others', and can give false etching), and the face keeps its structure. In a cycle, residues stay on top and block the face, and a solid that their chemical potentials favour is only noted. The precursor was also run by itself, on the steps that all its cycles on this face share, and once more with its metal's carbides, nitrides, oxides and phosphides free to grow and one atomic layer of the film within reach. Any carbon of its own can also become graphite, with no barrier, in a third such run, and in no other. In those three its own O, and its N except on a nitride, are crowded as its other fragments are. No other solid has a surface of its own, so the model can miss the growth of an oxide that ends a real window. The cycles ended sooner only where they repeated exactly, or were very slow to integrate. Any others are marked as still changing if their deposit varied by over 5% plus 0.005 atoms a nm² in the last 30, unless they swing. A swing's mean can depend on the time steps. Bare foreign adatoms that are under 1e-20 a site name no solid, unless the face also holds islands of them, or bare carbon chains.", "crowding": "A fragment's binding weakens as in DFT's layers of it, or of one with the same two or more atoms other than H, and steeply beyond the densest, which a small cell can make too sharp for a large ligand. Any other, and NH3, is raised by the layer's spreading pressure times its van der Waals footprint, and if it's volatile by at most its binding. Any attraction in DFT's layers is left out, unless single atoms gather into islands. A gas with a calculated vapour pressure counts as volatile above 1e-4 Pa, a sharp switch that can itself start or stop the growth. Only this cycle's own layers lend their curves, so another cycle on this face may crowd the same fragment differently. A molecule that may lie on top of the layer takes almost no room, so one that evaporates slowly can pile up past a layer. A metal complex's saddle is raised as its reactants are, and any other by the mean of its two sides. There are no hydrogen bonds between unlike species, so NH3 and H2O are hindered too much. In 5678 of our rev-vdW-DF2 calculations of a fragment or a saddle in a layer of another, made after this rule was chosen, the mean rise was 0.52 eV, and 0.80 eV by this rule, whose mean error was 0.50 eV (77% of the rises' mean size). 40% of those layers were of O, CO, Cl or F, and 75% on pure metals. A full layer can jam, since a step's products need their whole size in it, which can give a false lack of growth. Growth can be very sensitive to those sizes: making one residue 7% smaller cut one cycle's a hundredfold, and giving fragments that differ only in H their own sizes, in place of one, moved some onsets by over 200 K, in several functionals alike. The model also assumes that H crowds only H, that bare metal atoms crowd only each other, that a co-reactant's own O, N, halogen, Si, B, Al or Zn species crowd only each other (but for O beside a halide or oxide precursor), and that all the rest crowd each other. In DFT's layers those groups do crowd each other. The assumption stands in for a real layer's defects and for reactions on top of it, so the groups' amounts can add up to more than a real face holds. One further run has a single group. Where a layer was calculated in two cells, and its lone fragment binds more strongly in the wider one than in the narrower, that gain is left out, as is any smaller repulsion."}, "checks_against_measurements": ["This model missed our pass mark against published processes (70% of each outcome right, and temperatures within 50 K, better than guessing their median and 75% in order). So did an earlier version, whose cases guided its changes. It ran at its own doses, on flat faces, and is fitted to no case, but wasn't built blind to any. Growth counted, self-limited or not, at any temperature that the paper tried, unless one foreign solid stayed favoured. The figures are rev-vdW-DF2's. Its new cases are too few for a pass. Of 6 processes that grew the metal, it grew it in 3, but all of those are just old cases with one more dose. In 6 that grew an oxide or a nitride, it grew no metal, but nothing else either. For 7 precursors, its temperatures of decomposition were a mean 219 K from the published ones (42% of the absolute temperature; +162 K with its sign), or 120 K (23%; +40 K) if their carbon can become graphite, against 85 K for guessing their median. Many of the published ones are only upper bounds, and one is disputed. On the old cases, which are no test of the changes, it grew the metal in 19 of the 24 that did (RPBE in 4, and rev-vdW-DF2 in 2 if every adsorbate crowds every other), and wrongly in 3 of the 11 that didn't. It was off by 78 K (16%; +58 K) in 18 lowest reported temperatures of growth, against 47 K for guessing, and by 267 K (50%; +255 K) in 8 of decomposition, or 126 K (24%; +37 K) with graphite, against 86 K. Temperatures outside 50 to 650 °C count as those ends, and without graphite 9 of the 15 precursors didn't decompose below 650 °C. Most of the processes that grew the metal burn the ligands of Ru, Rh or Ir, and none confirms the model's growth from a chloride, or of a silicide or an aluminide.", "The model also missed our pass mark on published processes for Co, Cu, Ni, Pt, W and four nitrides, with no silicide or aluminide among them. They were listed beforehand, but the model was then changed after runs on closely related cycles, and a few weren't calculated. In rev-vdW-DF2 it grew the metal in 13 of 15 that did (7 if every adsorbate crowds every other, and 4 in RPBE), though two of those were only a Cu precursor's own decomposition. The count stayed at 13 until more of nitrogen's steps were added, which made it 14, but that came after these results had been seen, so the gain is no test. It grew the metal in just 2 of 12 more that had been set aside as poorer tests. It grew a conducting nitride in 2 of 10 that did, and only from 450 °C. Of 28 that gave an oxide, another nitride or nothing, it wrongly grew the conductor in 11 (4 with that crowding), and nothing in 14. With O₂ or O₃ as the only co-reactant, all 12 processes of Co, Cu, Ni and W really gave oxides, but it gave the metal in 7. It was off by a mean 122 K (23% of the absolute temperature; +89 K with its sign) in 11 lowest reported temperatures of growth, most of all on the nitrides, against 79 K for guessing their median. In 11 temperatures of decomposition, many only bounds and none on Cu or Ni, it was off by 264 K (51%; +264 K), or 135 K (26%; +84 K) with graphite, against 66 K. Those figures count as 650 °C the 2 that didn't grow below that, and the 7 that didn't decompose (1 with graphite).", "Against the tabulated enthalpies of 26 whole reactions of 12 precursors (halides, carbonyls and RuO₄), for each molecule of precursor, the mean absolute error was 1.57 eV (47% of the mean size) in rev-vdW-DF2, 1.59 (47%) in r²SCAN+rVV10, 1.94 (57%) in optB88-vdW and 1.76 (52%) in RPBE. Every one was too far uphill in every method, so the methods' spread doesn't show this error. VASP repeated three of them in all but RPBE, and was a further 0.05 to 0.36 eV uphill (2% to 13% of the error). In rev-vdW-DF2, 93 differences between them of over 0.3 eV (5.1 on average) were 15% off, and 95% had the right sign. So rev-vdW-DF2 missed our pass mark (0.5 eV and 15%). For 3 that burn two precursors' ligands, the mean absolute error was 5.53 eV (8.9% of the mean size) in rev-vdW-DF2, 4.46 (7.1%) in r²SCAN+rVV10, 5.67 (9.1%) in optB88-vdW and 4.88 (7.8%) in RPBE. So rev-vdW-DF2 missed our pass mark (the same).", "Against 15 barriers of small molecules on Ru, Rh, Ir and NiAl, derived from measurements (three are those of functionals that match molecular beams, one of them RPBE), the mean absolute error was 0.41 eV (46% of the mean size) in rev-vdW-DF2, 0.50 (55%) in r²SCAN+rVV10, 0.35 (39%) in optB88-vdW and 0.16 (18%) in RPBE. On average rev-vdW-DF2 put the 7 from the gas 0.56 eV (77%) too low, the 5 splittings on the surface 0.29 eV (31%) too low and the 3 recombinations 0.28 eV (22%) too high. In rev-vdW-DF2, 29 differences between them of over 0.2 eV (0.87 on average) were 58% off, and 86% had the right sign. So rev-vdW-DF2 missed our pass mark (0.2 eV and 25%, with differences under 50% off and 85% right in sign). RPBE met it. Trends between faces are barely tested. No measured case had a halogen, a precursor or a large ligand, or was on Mo or a silicide.", "Against 9 binding energies of H, O and small molecules on Ru, Rh and Ir, derived from measurements, the mean absolute error was 0.33 eV (29% of the mean size) in rev-vdW-DF2, 0.49 (43%) in r²SCAN+rVV10, 0.33 (29%) in optB88-vdW and 0.29 (25%) in RPBE. In rev-vdW-DF2, all of them were too strong. RPBE's error is mostly that of NH₃ and two alkanes, which it binds too weakly or not at all. In rev-vdW-DF2, 7 differences between them of over 0.2 eV (0.61 on average) were 25% off, and 100% had the right sign. So rev-vdW-DF2 missed our pass mark (0.2 eV and 25%, with differences under 50% off and 85% right in sign). Trends between faces are barely tested. No measured case had a halogen, a precursor or a large ligand, or was on Mo or a compound."], "this_network": {"fragments": 69, "steps": {"with a saddle": 94, "with no saddle on their lowest proposed path": 2, "with an estimated top": 1, "dropped, since a fragment of theirs falls apart by itself": 1, "left out for want of a value": 1}, "layers": 14, "left_out": ["Al(hfac)(CH3)2* → Al(CH3)2* + hfac*"]}, "how_steps_are_given": "Each functional's list is the reaction energy and the barrier (electronic, in eV), and log10 of the rate constant per second at 200, 300 and 400 °C. All are for the bare face, and count from reactants that lie apart, so crowding changes them. A rate is the constant times each reactant's coverage, and a landing's is for one site at its dose's pressure. The bonds and the prefactor are rev-vdW-DF2's, and the prefactor goes with the electronic barrier at 300 °C. The lists of fastest steps rank only scissions, chosen transfers and desorption, and not additions or most other reverse steps, which may be faster.", "cycle": {"simulation": "rev-vdW-DF2's at 400 °C", "outcome": "no growth of Rh, with solid C favoured", "route": "A closed route for one unit of film, which doesn't run at any useful rate. It's pieced together from the commonest steps in any of that simulation's cycles, with a preference for taking up a co-reactant and for ordinary by-products.", "net": {"reaction": "Rh(hfac)(CO)2(g) + 3/8 Al(CH3)3(g) → Rh(s) + 3/8 Al(hfac)(CH3)2(g) + 1/2 Hhfac(g) + 3/8 CH2CF2(g) + 9/4 CO(g)", "electronic energy, and free energy at 200, 300 and 400 °C with each gas at 1 bar, in eV": {"rev-vdW-DF2": [1.06, -0.56, -0.87, -1.18], "r²SCAN+rVV10": [1.21, -0.4, -0.71, -1.02], "optB88-vdW": [1.06, -0.56, -0.87, -1.17], "RPBE": [1.11, -0.51, -0.82, -1.12]}, "agreement": "The functionals agree on the sign at 300 °C, where they differ by up to 0.16 eV, or 20% of its mean size.", "by_other_methods": {"about": "Enthalpy at 298 K, partly from measurement. The gases and the solid's free atoms are in each method, in Gaussians, with rev-vdW-DF2's vibrations. The atoms condense by their elements' measured enthalpies of sublimation (CRC Handbook, 2000), and a compound forms from its elements in rev-vdW-DF2. It has no spin–orbit coupling, whose lowering of a heavy atom would put deposition further downhill. No rate or simulation uses it. Against the tabulated enthalpies of 12 reductions of gaseous halides and oxides by H₂, the mean absolute error was 0.46 eV (20% of the mean size) in ωB97M-V, 0.55 (23%) in ωB97M(2) and 0.35 (15%) in CCSD(T). So ωB97M-V missed our pass mark (0.5 eV and 15%). On the 26 reactions by which the slabs' methods were checked, the mean absolute error was 0.72 eV (21% of the mean size) in ωB97M-V, 0.85 (25%) in ωB97M(2) and 0.32 (9.4%) in CCSD(T). On the 3 that burn ligands, the mean absolute error was 1.68 eV (2.7% of the mean size) in ωB97M-V, 1.68 (2.7%) in ωB97M(2) and 0.32 (2.1%) in CCSD(T) (on the 1 that gave a value). No scored case had Rh or Ir.", "enthalpy_at_25_°C_eV": {"CCSD(T)": 0.23, "ωB97M-V": -0.17, "ωB97M(2)": 0.44}}}, "doses": [{"dose": "Rh(hfac)(CO)2", "sum": "Rh(hfac)(CO)2(g) → Rh(s) + 1/2 Hhfac(g) + 3/4 CF3CO* + 1/4 CCF3* + 9/4 CO(g) + 1/4 C*", "steps": [{"step": "Rh(hfac)(CO)2(g) → Rh(hfac)(CO)2*", "rev-vdW-DF2": [-4.26, 0.0, 3.6, 3.6, 3.5], "r²SCAN+rVV10": [-5.2, 0.0, 3.6, 3.6, 3.5], "optB88-vdW": [-4.24, 0.0, 3.6, 3.6, 3.5], "RPBE": [-1.37, 0.0, 3.6, 3.6, 3.5]}, {"step": "Rh(hfac)(CO)2* → Rh(hfac)(CO)* + CO*", "rev-vdW-DF2": [-0.08, 0.22, 10.6, 11.0, 11.3], "r²SCAN+rVV10": [-0.05, 0.2, 10.8, 11.2, 11.5], "optB88-vdW": [-0.08, 0.21, 10.7, 11.1, 11.4], "RPBE": [-0.2, 0.19, 10.9, 11.3, 11.5], "bonds_at_the_saddle": "Rh–C 2.76 Å", "log10_prefactor": 12.9}, {"step": "Rh(hfac)(CO)* → Rh(hfac)* + CO*", "rev-vdW-DF2": [0.27, 0.46, 8.0, 8.9, 9.5], "r²SCAN+rVV10": [0.27, 0.43, 8.4, 9.2, 9.7], "optB88-vdW": [0.27, 0.45, 8.1, 8.9, 9.5], "RPBE": [0.26, 0.47, 7.9, 8.8, 9.4], "bonds_at_the_saddle": "Rh–C 2.78 Å", "log10_prefactor": 12.9}, {"step": "Rh(hfac)* → Rh* + hfac*", "rev-vdW-DF2": [-0.06, 0.33, 8.8, 9.4, 9.8], "r²SCAN+rVV10": [-0.02, 0.31, 9.0, 9.6, 10.0], "optB88-vdW": [-0.07, 0.32, 8.9, 9.5, 9.9], "RPBE": [-0.18, 0.39, 8.2, 8.9, 9.4], "bonds_at_the_saddle": "Rh–O 2.92 Å", "log10_prefactor": 12.3}, {"step": "hfac* → CHC(CF3)O* + CF3CO*", "times": "1/4", "rev-vdW-DF2": [-0.51, 0.6, 7.1, 8.2, 8.9], "r²SCAN+rVV10": [-0.62, 0.58, 7.3, 8.4, 9.1], "optB88-vdW": [-0.46, 0.64, 6.7, 7.9, 8.7], "RPBE": [-0.5, 0.63, 6.8, 7.9, 8.8], "bonds_at_the_saddle": "C–C 1.90 Å", "log10_prefactor": 13.5}, {"step": "hfac* → CF3C(O)CC(CF3)O* + H*", "times": "1/4", "rev-vdW-DF2": [-0.26, 0.57, 8.5, 9.4, 9.9], "r²SCAN+rVV10": [-0.37, 0.54, 8.9, 9.6, 10.2], "optB88-vdW": [-0.17, 0.68, 7.4, 8.4, 9.1], "RPBE": [-0.12, 0.66, 7.6, 8.6, 9.3], "bonds_at_the_saddle": "C–H 1.44 Å", "log10_prefactor": 14.4}, {"step": "CF3C(O)CC(CF3)O* → CF2C(O)CC(CF3)O* + F*", "times": "1/4", "rev-vdW-DF2": [0.01, 0.98, 2.8, 4.6, 5.9], "r²SCAN+rVV10": [-0.07, 1.01, 2.5, 4.4, 5.7], "optB88-vdW": [-0.03, 0.95, 3.2, 4.9, 6.1], "RPBE": [0.15, 1.14, 1.1, 3.2, 4.7], "bonds_at_the_saddle": "C–F 1.89 Å", "log10_prefactor": 13.3}, {"step": "CF2C(O)CC(CF3)O* → CF3C(O)CC(CF)O* + F*", "times": "1/4", "rev-vdW-DF2": [-0.7, 0.52, 7.9, 8.9, 9.6], "r²SCAN+rVV10": [-0.8, 0.59, 7.2, 8.3, 9.0], "optB88-vdW": [-0.77, 0.44, 8.8, 9.6, 10.2], "RPBE": [-0.77, 0.41, 9.1, 9.9, 10.4], "bonds_at_the_saddle": "C–F 1.91 Å", "log10_prefactor": 13.5}, {"step": "CF3C(O)CC(CF)O* → CF3C(O)CCO* + CF*", "times": "1/4", "rev-vdW-DF2": [-0.49, 0.87, 4.9, 6.5, 7.6], "r²SCAN+rVV10": [-0.55, 0.91, 4.5, 6.2, 7.3], "optB88-vdW": [-0.39, 0.88, 4.8, 6.4, 7.5], "RPBE": [-0.45, 0.86, 5.0, 6.6, 7.7], "bonds_at_the_saddle": "C–C 2.18 Å", "log10_prefactor": 14.1}, {"step": "CF3C(O)CCO* → CC(CF3)O* + CO*", "times": "1/4", "rev-vdW-DF2": [-0.71, 0.54, 7.8, 8.7, 9.4], "r²SCAN+rVV10": [-0.74, 0.53, 7.8, 8.8, 9.4], "optB88-vdW": [-0.69, 0.53, 7.8, 8.8, 9.4], "RPBE": [-0.97, 0.52, 7.9, 8.9, 9.5], "bonds_at_the_saddle": "C–C 1.95 Å", "log10_prefactor": 13.5}, {"step": "CHC(CF3)O* → CC(CF3)O* + H*", "times": "1/4", "rev-vdW-DF2": [0.24, 0.87, 5.6, 7.0, 8.0], "r²SCAN+rVV10": [0.24, 0.91, 5.1, 6.6, 7.7], "optB88-vdW": [0.33, 0.95, 4.7, 6.2, 7.4], "RPBE": [0.16, 0.81, 6.2, 7.5, 8.4], "bonds_at_the_saddle": "C–H 1.56 Å", "log10_prefactor": 14.6}, {"step": "hfac* + H* → Hhfac*", "times": "1/2", "rev-vdW-DF2": [-0.01, 0.9, 3.7, 5.3, 6.5], "r²SCAN+rVV10": [0.05, 1.01, 2.6, 4.4, 5.7], "optB88-vdW": [0.0, 0.93, 3.4, 5.1, 6.3], "RPBE": [0.02, 0.93, 3.4, 5.0, 6.2], "bonds_at_the_saddle": "O–H 1.36 Å", "log10_prefactor": 13.2}, {"step": "Hhfac* → Hhfac(g)", "times": "1/2", "rev-vdW-DF2": [2.41, 2.41, -6.2, -1.8, 1.3], "r²SCAN+rVV10": [3.06, 3.06, -13.1, -7.5, -3.6], "optB88-vdW": [2.47, 2.47, -6.8, -2.3, 0.9], "RPBE": [0.42, 0.42, 13.0, 13.1, 13.1], "log10_prefactor": 19.4}, {"step": "CC(CF3)O* → CF3CO* + C*", "times": "1/2", "rev-vdW-DF2": [-1.2, 0.73, 5.5, 6.8, 7.7], "r²SCAN+rVV10": [-1.4, 0.72, 5.6, 6.9, 7.8], "optB88-vdW": [-1.12, 0.79, 4.9, 6.3, 7.3], "RPBE": [-0.96, 0.8, 4.7, 6.2, 7.2], "bonds_at_the_saddle": "C–C 1.85 Å", "log10_prefactor": 13.2}, {"step": "CF* + F* → CF2*", "times": "1/4", "rev-vdW-DF2": [0.89, 1.2, -0.3, 2.0, 3.5], "r²SCAN+rVV10": [1.04, 1.3, -1.4, 1.0, 2.8], "optB88-vdW": [0.86, 1.16, 0.1, 2.3, 3.8], "RPBE": [0.77, 1.18, -0.1, 2.1, 3.6], "bonds_at_the_saddle": "F–C 1.73 Å", "log10_prefactor": 12.5}, {"step": "CF2* + C* → CCF2*", "times": "1/4", "rev-vdW-DF2": [0.6, 1.58, -3.7, -0.8, 1.3], "r²SCAN+rVV10": [0.73, 1.72, -5.2, -2.0, 0.3], "optB88-vdW": [0.56, 1.56, -3.5, -0.6, 1.4], "RPBE": [0.51, 1.47, -2.5, 0.2, 2.2], "bonds_at_the_saddle": "C–C 2.00 Å", "log10_prefactor": 13.1}, {"step": "CCF2* + F* → CCF3*", "times": "1/4", "rev-vdW-DF2": [-0.08, 0.89, 3.4, 5.1, 6.3], "r²SCAN+rVV10": [0.01, 1.03, 1.9, 3.8, 5.2], "optB88-vdW": [-0.05, 0.88, 3.5, 5.2, 6.4], "RPBE": [-0.22, 0.85, 3.8, 5.4, 6.6], "bonds_at_the_saddle": "C–F 2.13 Å", "log10_prefactor": 12.9}, {"step": "CO* → CO(g)", "times": "9/4", "rev-vdW-DF2": [2.12, 2.12, -6.1, -2.3, 0.3], "r²SCAN+rVV10": [2.33, 2.33, -8.4, -4.2, -1.3], "optB88-vdW": [2.06, 2.06, -5.5, -1.8, 0.7], "RPBE": [1.66, 1.66, -1.3, 1.7, 3.7], "log10_prefactor": 16.3}, {"step": "Rh* → Rh(s)", "reaction_energy_eV": {"rev-vdW-DF2": -0.83, "r²SCAN+rVV10": -0.84, "optB88-vdW": -0.76, "RPBE": -0.67}}]}, {"dose": "Al(CH3)3", "sum": "3/8 Al(CH3)3(g) + 3/4 CF3CO* + 1/4 CCF3* + 1/4 C* → 3/8 Al(hfac)(CH3)2(g) + 3/8 CH2CF2(g)", "steps": [{"step": "Al(CH3)3(g) → Al(CH3)3*", "times": "3/8", "rev-vdW-DF2": [-2.33, 0.0, 5.0, 4.9, 4.9], "r²SCAN+rVV10": [-2.85, 0.0, 5.0, 4.9, 4.9], "optB88-vdW": [-2.2, 0.0, 5.0, 4.9, 4.9], "RPBE": [-0.78, 0.0, 5.0, 4.9, 4.4]}, {"step": "Al(CH3)3* → Al(CH3)2* + CH3*", "times": "3/8", "rev-vdW-DF2": [-0.2, 0.03, 13.0, 13.1, 13.1], "r²SCAN+rVV10": [-0.18, 0.08, 13.0, 13.1, 13.1], "optB88-vdW": [-0.2, 0.01, 13.0, 13.1, 13.1], "RPBE": [-0.26, 0.0, 13.0, 13.1, 13.1], "bonds_at_the_saddle": "Al–C 2.79 Å", "log10_prefactor": 13.4}, {"step": "CCF3* → CCF2* + F*", "times": "1/4", "rev-vdW-DF2": [0.08, 0.97, 3.1, 4.9, 6.2], "r²SCAN+rVV10": [-0.01, 1.03, 2.5, 4.4, 5.7], "optB88-vdW": [0.05, 0.93, 3.5, 5.2, 6.4], "RPBE": [0.22, 1.07, 2.1, 4.0, 5.4], "bonds_at_the_saddle": "C–F 2.13 Å", "log10_prefactor": 13.4}, {"step": "Al(CH3)2* → Al(CH3)* + CH3*", "times": "3/8", "rev-vdW-DF2": [-0.72, 0.06, 11.2, 11.3, 11.4], "r²SCAN+rVV10": [-0.71, 0.06, 11.1, 11.3, 11.3], "optB88-vdW": [-0.71, 0.07, 11.0, 11.2, 11.3], "RPBE": [-0.8, 0.14, 10.3, 10.6, 10.8], "bonds_at_the_saddle": "Al–C 2.38 Å", "log10_prefactor": 11.8}, {"step": "CH3* → CH2* + H*", "times": "3/8", "rev-vdW-DF2": [-0.22, 0.34, 10.2, 10.7, 11.0], "r²SCAN+rVV10": [-0.33, 0.34, 10.2, 10.7, 11.1], "optB88-vdW": [-0.08, 0.37, 9.9, 10.4, 10.8], "RPBE": [-0.04, 0.38, 9.7, 10.3, 10.7], "bonds_at_the_saddle": "C–H 1.66 Å", "log10_prefactor": 13.7}, {"step": "CH2* → CH* + H*", "times": "3/8", "rev-vdW-DF2": [-0.77, 0.02, 13.0, 13.1, 13.1], "r²SCAN+rVV10": [-0.81, 0.02, 13.0, 13.1, 13.1], "optB88-vdW": [-0.76, 0.05, 12.9, 12.9, 12.9], "RPBE": [-0.74, 0.03, 13.0, 13.1, 13.1], "bonds_at_the_saddle": "C–H 1.42 Å", "log10_prefactor": 13.3}, {"step": "CH* → C* + H*", "times": "3/8", "rev-vdW-DF2": [-0.2, 0.64, 7.6, 8.6, 9.3], "r²SCAN+rVV10": [-0.31, 0.61, 8.0, 9.0, 9.6], "optB88-vdW": [-0.14, 0.74, 6.7, 7.8, 8.7], "RPBE": [-0.11, 0.73, 6.7, 7.9, 8.7], "bonds_at_the_saddle": "C–H 1.39 Å", "log10_prefactor": 14.3}, {"step": "CF3CO* + C* → CC(CF3)O*", "times": "3/8", "rev-vdW-DF2": [1.2, 1.93, -7.2, -3.6, -1.1], "r²SCAN+rVV10": [1.4, 2.11, -9.2, -5.2, -2.5], "optB88-vdW": [1.12, 1.91, -7.0, -3.5, -1.0], "RPBE": [0.96, 1.76, -5.5, -2.2, 0.2], "bonds_at_the_saddle": "C–C 1.85 Å", "log10_prefactor": 13.3}, {"step": "CC(CF3)O* + H* → CHC(CF3)O*", "times": "3/8", "rev-vdW-DF2": [-0.24, 0.63, 5.9, 7.1, 8.0], "r²SCAN+rVV10": [-0.24, 0.67, 5.5, 6.8, 7.7], "optB88-vdW": [-0.33, 0.62, 6.0, 7.2, 8.0], "RPBE": [-0.16, 0.65, 5.7, 6.9, 7.8], "bonds_at_the_saddle": "C–H 1.56 Å", "log10_prefactor": 12.6}, {"step": "CHC(CF3)O* + CF3CO* → hfac*", "times": "3/8", "rev-vdW-DF2": [0.51, 1.11, 0.8, 2.9, 4.4], "r²SCAN+rVV10": [0.62, 1.2, -0.2, 2.1, 3.7], "optB88-vdW": [0.46, 1.1, 1.0, 3.0, 4.5], "RPBE": [0.5, 1.13, 0.6, 2.7, 4.2], "bonds_at_the_saddle": "C–C 1.90 Å", "log10_prefactor": 12.7}, {"step": "Al(CH3)* + hfac* → Al(hfac)(CH3)*", "times": "3/8", "rev-vdW-DF2": [-0.62, 0.49, 7.5, 8.4, 9.0], "r²SCAN+rVV10": [-0.64, 0.57, 6.6, 7.6, 8.4], "optB88-vdW": [-0.7, 0.46, 7.8, 8.7, 9.3], "RPBE": [-0.41, 0.54, 6.9, 7.9, 8.6], "bonds_at_the_saddle": "Al–O 3.60 Å", "log10_prefactor": 12.7}, {"step": "Al(hfac)(CH3)* + CH3* → Al(hfac)(CH3)2*", "times": "3/8", "rev-vdW-DF2": [0.66, 0.72, 4.2, 5.6, 6.5], "r²SCAN+rVV10": [0.61, 0.68, 4.6, 5.9, 6.8], "optB88-vdW": [0.7, 0.75, 3.9, 5.3, 6.3], "RPBE": [0.86, 0.92, 2.1, 3.8, 5.0], "bonds_at_the_saddle": "Al–C 2.77 Å", "log10_prefactor": 11.9}, {"step": "Al(hfac)(CH3)2* → Al(hfac)(CH3)2(g)", "times": "3/8", "rev-vdW-DF2": [2.75, 2.75, -8.3, -3.2, 0.4], "r²SCAN+rVV10": [3.62, 3.62, -17.5, -10.8, -6.1], "optB88-vdW": [2.67, 2.67, -7.4, -2.4, 1.1], "RPBE": [-0.16, 0.0, 13.0, 13.1, 13.1], "log10_prefactor": 21.0}, {"step": "C* + F* → CF*", "times": "1/8", "rev-vdW-DF2": [0.42, 1.39, -1.5, 1.0, 2.9], "r²SCAN+rVV10": [0.61, 1.61, -3.8, -0.9, 1.2], "optB88-vdW": [0.43, 1.4, -1.6, 1.0, 2.8], "RPBE": [0.3, 1.3, -0.6, 1.8, 3.5], "bonds_at_the_saddle": "C–F 1.83 Å", "log10_prefactor": 13.3}, {"step": "CF* + F* → CF2*", "times": "1/8", "values": "as above"}, {"step": "CF2* + C* → CCF2*", "times": "1/8", "values": "as above"}, {"step": "CCF2* + H* → CHCF2*", "times": "3/8", "rev-vdW-DF2": [0.46, 0.81, 4.5, 5.9, 7.0], "r²SCAN+rVV10": [0.53, 0.87, 3.8, 5.4, 6.5], "optB88-vdW": [0.34, 0.84, 4.2, 5.7, 6.8], "RPBE": [0.45, 0.81, 4.5, 6.0, 7.0], "bonds_at_the_saddle": "C–H 1.45 Å", "log10_prefactor": 13.1}, {"step": "CHCF2* + H* → CH2CF2*", "times": "3/8", "rev-vdW-DF2": [0.04, 0.53, 7.2, 8.2, 8.9], "r²SCAN+rVV10": [0.13, 0.58, 6.7, 7.8, 8.6], "optB88-vdW": [-0.04, 0.54, 7.1, 8.1, 8.9], "RPBE": [-0.14, 0.51, 7.4, 8.3, 9.1], "bonds_at_the_saddle": "C–H 1.62 Å", "log10_prefactor": 12.8}, {"step": "CH2CF2* → CH2CF2(g)", "times": "3/8", "rev-vdW-DF2": [1.4, 1.4, 2.3, 4.8, 6.5], "r²SCAN+rVV10": [1.69, 1.69, -0.8, 2.3, 4.4], "optB88-vdW": [1.41, 1.41, 2.2, 4.7, 6.4], "RPBE": [0.55, 0.55, 11.4, 12.3, 12.9], "log10_prefactor": 17.1}]}]}, "competing_reactions": {"fastest_steps_of_each_reactant_and_ligand": {"Rh(hfac)(CO)2*": [{"step": "Rh(hfac)(CO)2* → Rh(hfac)(CO)* + CO*", "values": "as above"}, {"step": "Rh(hfac)(CO)2* → Rh(CO)2* + hfac*", "rev-vdW-DF2": [0.1, 0.91, 3.9, 5.5, 6.7], "r²SCAN+rVV10": [0.18, 0.93, 3.6, 5.3, 6.5], "optB88-vdW": [0.1, 0.9, 3.9, 5.5, 6.7], "RPBE": [-0.17, 0.87, 4.2, 5.8, 7.0], "bonds_at_the_saddle": "Rh–O 2.82 Å", "log10_prefactor": 13.5}, {"step": "Rh(hfac)(CO)2* → Rh(CF3C(O)CC(CF3)O)(CO)2* + H*", "rev-vdW-DF2": [0.31, 1.14, 2.6, 4.5, 5.8], "r²SCAN+rVV10": [0.29, 1.2, 2.0, 4.0, 5.4], "optB88-vdW": [0.4, 1.23, 1.7, 3.7, 5.2], "RPBE": [0.28, 1.21, 1.8, 3.9, 5.3], "bonds_at_the_saddle": "C–H 1.62 Å", "log10_prefactor": 14.5}, {"step": "Rh(hfac)(CO)2* → Rh(hfac)(CO)2(g)", "rev-vdW-DF2": [4.26, 4.26, -25.9, -18.0, -12.5], "r²SCAN+rVV10": [5.2, 5.2, -36.0, -26.3, -19.5], "optB88-vdW": [4.24, 4.24, -25.7, -17.8, -12.3], "RPBE": [1.37, 1.37, 4.9, 7.4, 9.2], "log10_prefactor": 19.4}], "Al(CH3)3*": [{"step": "Al(CH3)3* → Al(CH3)2* + CH3*", "values": "as above"}, {"step": "Al(CH3)3* → Al(CH3)* + 2 CH3*, with no saddle by assumption", "note": "Many starts of Al(CH3)3* fell apart as they relaxed on the learned potential PET-MAD, so the simulation lets it split and rejoin with no saddle, beside any path that has one. DFT didn't test that.", "reaction_energy_eV": {"rev-vdW-DF2": -0.93, "r²SCAN+rVV10": -0.89, "optB88-vdW": -0.9, "RPBE": -1.06}}, {"step": "Al(CH3)3* → Al(CH3)3(g)", "rev-vdW-DF2": [2.33, 2.33, -5.1, -0.9, 2.0], "r²SCAN+rVV10": [2.85, 2.85, -10.7, -5.5, -1.9], "optB88-vdW": [2.2, 2.2, -3.7, 0.3, 3.0], "RPBE": [0.78, 0.78, 11.5, 12.8, 13.1], "log10_prefactor": 19.6}], "CO*": [{"step": "CO* → CO(g)", "values": "as above"}, {"step": "CO* → C* + O*", "rev-vdW-DF2": [0.24, 2.0, -8.6, -5.0, -2.5], "r²SCAN+rVV10": [0.05, 2.01, -8.7, -5.1, -2.5], "optB88-vdW": [0.37, 2.13, -10.0, -6.1, -3.4], "RPBE": [0.64, 2.31, -11.9, -7.7, -4.8], "bonds_at_the_saddle": "C–O 1.87 Å", "log10_prefactor": 12.6}], "hfac*": [{"step": "hfac* → CF3C(O)CC(CF3)O* + H*", "values": "as above"}, {"step": "hfac* → CHC(CF3)O* + CF3CO*", "values": "as above"}], "CH3*": [{"step": "CH3* → CH2* + H*", "values": "as above"}, {"step": "CH3* → CH3(g)", "rev-vdW-DF2": [2.21, 2.21, -6.4, -2.5, 0.2], "r²SCAN+rVV10": [2.2, 2.2, -6.3, -2.4, 0.3], "optB88-vdW": [2.13, 2.13, -5.6, -1.8, 0.8], "RPBE": [1.59, 1.59, 0.2, 3.0, 4.9], "log10_prefactor": 16.9}]}, "the_precursor_alone": {"about": "One dose and purge of the precursor on the clean face at 400 °C, in rev-vdW-DF2's simulation.", "gases_given_off_less_taken_up_per_nm2": {"CO(g)": 5.4, "Rh(hfac)(CO)2(g)": -2.6, "HF(g)": 2.6, "CO2(g)": 2.3, "CF3CHO(g)": 0.047, "H2(g)": 0.011}, "left_on_each_nm2": {"CF*": 5.8, "CCF3*": 2.0, "CF3CO*": 0.42, "F*": 0.12}, "one_of_its_routes": "Rh(hfac)(CO)2(g) → Rh(s) + CCF3* + CO2(g) + 2 CO(g) + HF(g) + 2 CF*", "steps": [{"step": "Rh(hfac)(CO)2(g) → Rh(hfac)(CO)2*", "values": "as above"}, {"step": "Rh(hfac)(CO)2* → Rh(hfac)(CO)* + CO*", "values": "as above"}, {"step": "Rh(hfac)(CO)* → Rh(hfac)* + CO*", "values": "as above"}, {"step": "Rh(hfac)* → Rh* + hfac*", "values": "as above"}, {"step": "hfac* → CF3C(O)CC(CF3)O* + H*", "values": "as above"}, {"step": "CF3C(O)CC(CF3)O* → CF2C(O)CC(CF3)O* + F*", "values": "as above"}, {"step": "CF2C(O)CC(CF3)O* → CF3C(O)CC(CF)O* + F*", "values": "as above"}, {"step": "CF3C(O)CC(CF)O* → CF3C(O)CCO* + CF*", "values": "as above"}, {"step": "CF3C(O)CCO* → CC(CF3)O* + CO*", "values": "as above"}, {"step": "CC(CF3)O* → CF3CO* + C*", "values": "as above"}, {"step": "CF3CO* → CCF3* + O*", "rev-vdW-DF2": [-0.23, 1.03, 2.4, 4.3, 5.6], "r²SCAN+rVV10": [-0.32, 1.11, 1.6, 3.6, 5.0], "optB88-vdW": [-0.18, 1.01, 2.6, 4.5, 5.8], "RPBE": [-0.13, 1.02, 2.5, 4.4, 5.7], "bonds_at_the_saddle": "O–C 2.08 Å", "log10_prefactor": 13.3}, {"step": "CO* + O* → CO2*", "rev-vdW-DF2": [0.68, 0.94, 2.1, 3.9, 5.1], "r²SCAN+rVV10": [0.67, 1.07, 0.8, 2.8, 4.1], "optB88-vdW": [0.71, 0.95, 2.0, 3.8, 5.0], "RPBE": [0.76, 0.96, 2.0, 3.7, 5.0], "bonds_at_the_saddle": "O–C 1.75 Å", "log10_prefactor": 12.1}, {"step": "CO2* → CO2(g)", "rev-vdW-DF2": [0.43, 0.43, 11.8, 12.6, 13.1], "r²SCAN+rVV10": [0.75, 0.75, 8.4, 9.8, 10.7], "optB88-vdW": [0.4, 0.4, 12.2, 12.9, 13.1], "RPBE": [-0.47, 0.0, 13.0, 13.1, 13.1], "log10_prefactor": 16.4}, {"step": "CO* → CO(g)", "times": "2", "values": "as above"}, {"step": "C* + F* → CF*", "values": "as above"}, {"step": "F* + H* → HF*", "rev-vdW-DF2": [0.45, 0.83, 5.1, 6.6, 7.6], "r²SCAN+rVV10": [0.67, 0.98, 3.6, 5.3, 6.5], "optB88-vdW": [0.47, 0.88, 4.6, 6.1, 7.2], "RPBE": [0.19, 0.82, 5.3, 6.7, 7.7], "bonds_at_the_saddle": "F–H 1.27 Å", "log10_prefactor": 13.9}, {"step": "HF* → HF(g)", "rev-vdW-DF2": [0.21, 0.21, 11.4, 11.7, 11.8], "r²SCAN+rVV10": [0.3, 0.3, 10.5, 10.9, 11.2], "optB88-vdW": [0.23, 0.23, 11.2, 11.5, 11.7], "RPBE": [0.03, 0.03, 13.0, 13.1, 13.1], "log10_prefactor": 13.5}, {"step": "Rh* → Rh(s)", "values": "as above"}]}, "by_thermodynamics": {"about": "Each reactant's most favourable overall reaction by itself or with the film, whatever its rate, among the calculated solids and this network's gases, by rev-vdW-DF2's free energy at 300 °C.", "Rh(hfac)(CO)2": {"reaction": "2/3 Rh(s) + Rh(hfac)(CO)2(g) → 5/3 RhF3(s) + 5 C(s) + 2 CO2(g) + HF(g)", "electronic energy, and free energy at 200, 300 and 400 °C with each gas at 1 bar, in eV": {"rev-vdW-DF2": [-2.34, -3.23, -3.4, -3.56], "r²SCAN+rVV10": [-3.15, -4.04, -4.2, -4.36], "optB88-vdW": [-2.96, -3.85, -4.02, -4.18], "RPBE": [-0.99, -1.88, -2.05, -2.21]}, "agreement": "The functionals agree on the sign at 300 °C, where they differ by up to 2.15 eV, or 63% of its mean size."}, "Al(CH3)3": {"reaction": "Rh(s) + Al(CH3)3(g) → RhAl(s) + 3/4 C(s) + 9/4 CH4(g)", "electronic energy, and free energy at 200, 300 and 400 °C with each gas at 1 bar, in eV": {"rev-vdW-DF2": [-3.41, -3.72, -3.79, -3.85], "r²SCAN+rVV10": [-3.62, -3.93, -4.0, -4.06], "optB88-vdW": [-3.25, -3.56, -3.63, -3.69], "RPBE": [-3.27, -3.58, -3.65, -3.71]}, "agreement": "The functionals agree on the sign at 300 °C, where they differ by up to 0.37 eV, or 10% of its mean size."}}, "decomposition_in_the_gas": {"method": "Single points in Gaussian bases in our DFT code, on PBE0-D3(BJ) structures, for the single steps that a search with the learned potential OrbMol-v2 found likeliest. Saddles have transition-state theory's rates, and bonds that break without one a ceiling, from rejoining at every collision. The rates are for 10 Pa of the vapour in 100 Pa of N2, and are forward ones alone, so less is lost where the products rejoin. Surfaces, chains and routes of several steps aren't counted, and can be far faster. Against 5 measured rates of silanes' and aluminium alkyls' eliminations at high pressure, the rates were off by a mean factor of 18.1 in ωB97M-V, 19.8 in PBE0-D3(BJ) and 86.0 in r²SCAN-D4. As free-energy barriers, in ωB97M-V, 8 differences between them of over 0.2 eV (0.68 on average) were 29% off, and 100% had the right sign. So ωB97M-V missed our pass mark (tenfold, with differences under 50% off and 85% right in sign). No transition metal's rate was checked, nor the slowing at low pressure. These rates aren't in the simulation.", "Rh(hfac)(CO)2": {"fastest_at_400_°C": "Rh(hfac)(CO)2 → Rh(hfac)(CO) + CO", "log10 of a ceiling on the calculated channels' forward rate per second at 200, 300 and 400 °C": {"ωB97M-V": [-3.6, 0.2, 2.9], "PBE0-D3(BJ)": [-6.6, -2.2, 0.8], "r²SCAN-D4": [-8.3, -3.6, -0.4], "ωB97M(2)": [-6.4, -2.1, 1.0], "CCSD(T)": [-5.9, -1.6, 1.3]}}, "Al(CH3)3": {"fastest_at_400_°C": "Al(CH3)3 → Al(CH3)2 + CH3", "log10 of a ceiling on the calculated channels' forward rate per second at 200, 300 and 400 °C": {"ωB97M-V": [-21.6, -14.8, -9.9], "PBE0-D3(BJ)": [-18.9, -12.6, -8.1], "r²SCAN-D4": [-17.6, -11.4, -7.1], "ωB97M(2)": [-21.1, -14.3, -9.6], "CCSD(T)": [-20.3, -13.7, -9.0]}}}}, "simulated_growth": {"about": "Simulated every 25 °C. Growth is the metal's atoms a nm² in the last cycle, and counts from 0.15. It's unlimited, as in chemical vapour deposition, if it's over 30 or if a dose of the precursor by itself still deposits over a quarter as much after 200 to 1,900 s of it, on the shared steps, which lack any traps or routes that this cycle's add. That deposit may then still be changing, by tenfold or more. What one reactant deposits otherwise is named at about that share, and etching is a net loss of the metal. Such rates assume an endless supply of gas. Self-limited growth needn't be saturated, since the cycle may clear the residues that stop a reactant by itself. A window is where growth is self-limited, the metal's share of the deposit is within 9 at.% of the film's, the precursor doesn't go on depositing with its residues, and no foreign solid is named. One is named only if it's favoured at the end of every dose (in unlimited growth, of the precursor's), among the elements and the incomplete set of compounds, nearly all binary, that were calculated. The face also has to hold over one atom a nm² of each of its foreign elements, even if only in whole ligands, so a solid may be favoured within a window too. Of several, the one that gains most for each of its atoms is named, though another may be more stable. All four functionals put every checked deposition from a halide, a carbonyl or RuO4 too far uphill, by about half of its enthalpy's mean size, so a lack of growth, or etching, may be false even where they agree.", "doubt": "The precursor's carbon has no sink in the model's main runs, so any that stays shuts the face, and limits the growth by assumption. A lack of deposition by the precursor alone, or a window's upper end, is therefore no sign that it's stable. In the other limit, if its carbon can also become graphite with no barrier, which may be too easy, the precursor alone still stops up to 650 °C in rev-vdW-DF2. Other residues, or fragments that don't reach bare C, can still shut the face, so that is no sign of stability either. Near or below the simulated amounts of C*, DFT's layers rebuild the face or react, so their saturation is unsure, and a real face may go on reacting.", "rev-vdW-DF2": {"outcomes": {"50 to 650 °C": "no growth of Rh, with solid C favoured"}, "°C": [100, 150, 200, 250, 300, 350, 400], "Rh in a cycle": [0, 0, 0, 0, 0, 0, 0], "Rh from the precursor alone, with no sink for its carbon": [0, 0, 0, 0, 0, 0, 0], "Rh from the precursor alone, if its residues can form solids, and its carbon graphite, with no barrier": [0, 0, 0, 0, 0, 0, 0], "still_changing_in_the_last_cycle": "575 °C", "C left in broken ligands by its first dose": [7.7, 7.6, 8.8, 9.3, 9.8, 10, 11], "at_400_°C_where_the_cycles_give_no_growth": {"left_on_each_nm2": {"Al(CH3)*": 6.4, "CF*": 6.2, "C*": 1.8, "CCF3*": 1.8}}}, "r²SCAN+rVV10": {"outcomes": {"50 to 175 °C": "no growth of Rh, with solid C favoured", "200 to 325 °C": "no growth of Rh, with solid AlF3 favoured", "350 to 550 °C": "no growth of Rh, with solid C favoured", "575 to 625 °C": "no growth of Rh, with solid AlF3 favoured", "650 °C": "no growth of Rh, with solid C favoured"}, "°C": [100, 150, 200, 250, 300, 350, 400], "Rh in a cycle": [0, 0, 0, 0, 0, 0, 0], "Rh from the precursor alone, with no sink for its carbon": [0, 0.014, 0, 0, 0, 0, 0], "Rh from the precursor alone, if its residues can form solids, and its carbon graphite, with no barrier": [0, 0.011, 0, 0, 0, 0, 0], "C left in broken ligands by its first dose": [8.3, 7.8, 8.0, 9.7, 9.6, 9.8, 10], "at_400_°C_where_the_cycles_give_no_growth": {"left_on_each_nm2": {"Al(CH3)*": 7.9, "Al*": 7.4, "CF*": 6.4, "C*": 5.7}}}, "optB88-vdW": {"outcomes": {"50 to 525 °C": "no growth of Rh, with solid C favoured", "550 °C": "no growth of Rh, with solid AlF3 favoured", "575 to 650 °C": "no growth of Rh, with solid C favoured"}, "°C": [100, 150, 200, 250, 300, 350, 400], "Rh in a cycle": [0, 0, 0, 0, 0, 0, 0], "Rh from the precursor alone, with no sink for its carbon": [0, 0, 0, 0, 0, 0, 0], "Rh from the precursor alone, if its residues can form solids, and its carbon graphite, with no barrier": [0, 0, 0, 0, 0, 0, 0], "still_changing_in_the_last_cycle": "550 and 600 to 650 °C", "C left in broken ligands by its first dose": [8.2, 8.4, 9.2, 9.5, 10, 10, 10], "at_400_°C_where_the_cycles_give_no_growth": {"left_on_each_nm2": {"Al(CH3)*": 6.9, "CF*": 6.5, "C*": 1.9, "CCF3*": 1.6}}}, "RPBE": {"outcomes": {"50 to 75 °C": "no growth of Rh, with solid AlF3 favoured", "100 °C": "no growth of Rh, with solid C favoured", "125 to 150 °C": "no growth of Rh, with solid AlF3 favoured", "175 to 325 °C": "no growth of Rh, with solid C favoured", "350 to 450 °C": "no growth of Rh, with solid AlF3 favoured", "475 to 650 °C": "no growth of Rh, with solid C favoured"}, "°C": [100, 150, 200, 250, 300, 350, 400], "Rh in a cycle": [0, 0, 0, 0, 0, 0, 0], "Rh from the precursor alone, with no sink for its carbon": [0.0099, 0, 0, 0, 0, 0, 0], "Rh from the precursor alone, if its residues can form solids, and its carbon graphite, with no barrier": [0.01, 0, 0, 0, 0, 0, 0], "C left in broken ligands by its first dose": [5.7, 4.7, 10, 9.9, 7.4, 6.4, 5.5], "at_400_°C_where_the_cycles_give_no_growth": {"left_on_each_nm2": {"Al*": 9.9, "C*": 7.3, "Al(CH3)*": 6.9, "CF*": 4.1}}}, "rev-vdW-DF2, if every adsorbate crowds every other": {"50 to 100 °C": "no growth of Rh, with solid Al2O3 favoured", "125 to 300 °C": "no growth of Rh, with solid AlF3 favoured", "325 to 650 °C": "no growth of Rh, with solid C favoured"}}, "one_simulated_cycle": {"about": "Cycle 100 of rev-vdW-DF2's simulation at 400 °C, on each nm². Only the largest amounts are given.", "doses": [{"dose": "Rh(hfac)(CO)2", "gases_given_off_less_taken_up": {}, "left_after_its_purge": {"Al(CH3)*": 6.4, "CF*": 6.2, "C*": 1.8, "CCF3*": 1.8}}, {"dose": "Al(CH3)3", "gases_given_off_less_taken_up": {}, "left_after_its_purge": {"Al(CH3)*": 6.4, "CF*": 6.2, "C*": 1.8, "CCF3*": 1.8}}]}, "simulated_window_up_to_400_°C": {"rev-vdW-DF2": "none", "r²SCAN+rVV10": "none", "optB88-vdW": "none", "RPBE": "none", "agreement": "No functional has one.", "rev-vdW-DF2, if every adsorbate crowds every other": "none", "rev-vdW-DF2, if the steps whose tops weren't found have no barrier": "none"}}